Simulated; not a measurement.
{"formula": "NbP", "space_group": "I4_1md", "property": "electric field gradients and quadrupole couplings", "method": {"name": "r²SCAN", "program": "dft", "known_error": "In our tests on 74 crystals, 83 quadrupole couplings of various elements lay typically 10% from the measured ones, and within 25% four times in five, though small ones can be far off."}, "notes": ["The gradients are for atoms at rest. Vzz is the tensor's principal value of largest size. A coupling is the size of eQVzz/h, for the isotope's tabulated quadrupole moment Q (Stone, IAEA, INDC(NDS)-0833, 2021)."], "caution": "Some of these results are doubtful; see the notes after them.", "structure": {"cell": {"a": 3.34, "c": 11.448}, "sites": [["Nb", "4a", 0, 0, 0], ["P", "4a", 0, 0, 0.4171]], "relaxed_in": "r²SCAN", "starting_structure": "a calculated one from the Materials Project"}, "values": {"sites": {"Nb": {"Vzz_1e21_V_per_m2": -1.88, "asymmetry": 0.1, "Vzz_axis": "at right angles to c", "isotope": "93Nb", "quadrupole_coupling_size_MHz": 14.5, "highest_NQR_line_MHz": 2.42}, "P": {"Vzz_1e21_V_per_m2": 1.17, "asymmetry": 0.35}}}, "ground_state": {"method": "r²SCAN", "program": "dft", "energy_above_hull_meV_per_atom": 0, "magnetic_order": "none"}, "notes_on_the_results": {"notes": ["By Löwdin's projections, Nb's d orbitals hold 4.37 electrons, and dxy + dx²−y² − (dxz + dyz)/2 − dz² is −0.02, with z along the axis of Vzz. These counts move charge from anions to cations, so they compare only between sites with like neighbours, and to about 0.03 electron. A positive imbalance makes Vzz more positive, but uneven p orbitals, which aren't counted, often outweigh it.", "At P, a coarser mesh of k-points may change the gradient by up to a quarter, or by 0.04 × 10²¹ V/m² where it is small.", "The remaining notes are on the crystal's structure and ground state.", "The ground state's bands, in r²SCAN, touch or overlap only slightly, and that functional can close a real gap."]}, "run_times": {"this_property": ["r²SCAN single point with electric field gradients (4 atoms, 16,000 k-points): 26 s on 16 vCPUs (AMD EPYC).", "r²SCAN single point with electric field gradients (4 atoms, 6,561 k-points): 10 s on 4 vCPUs (AMD EPYC).", "r²SCAN single point (4 atoms, 3,200 k-points): 8 s on 4 vCPUs (AMD EPYC).", "Together these used 8.1 vCPU-minutes."]}}